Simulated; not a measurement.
{"formula": "Ag2BiCl6", "space_group": "P4_2/mnm", "property": "Bader charges", "method": {"name": "r²SCAN+rVV10, with Bader's analysis of the density", "program": "our DFT code", "known_error": "In our tests on over 100 crystals, our DFT code's and VASP's mean charges of an element differed by 0.01 e in the median, and by about 0.3 e at most, in perchlorates, where our DFT code's match a calculation with all the electrons."}, "notes": ["A Bader charge is not an oxidation state: in a salt it's usually smaller, and in an alloy it also counts how the atoms share the space.", "Our own script averages the atoms' charges, and gives any maximum of the density on a bond between two like atoms of a non-metal or metalloid to those atoms.", "Electrons between the atoms, as in an electride, count as an atom's unless the density has a maximum there.", "The values leave out spin–orbit coupling.", "The remaining notes are on the crystal's structure and ground state.", "Without a U, r²SCAN+rVV10 can turn an insulating oxide or halide with moments into a metal.", "r²SCAN+rVV10 can give a metal moments that are too large, or that the real one lacks, and can choose the wrong order."], "caution": "The crystal's structure or ground state is in some doubt; see the notes after the results.", "values": {"mean_charges_e": {"Ag": 0.78, "Bi": 1.75, "Cl": -0.55}, "mean_basin_volumes_Å3": {"Ag": 17.4, "Bi": 20.5, "Cl": 29.7}}, "structure": {"cell": {"a": 6.237, "c": 11.998}, "sites": [["Ag", "4e", 0, 0, 0.3333], ["Bi", "2a", 0, 0, 0], ["Cl", "4f", 0.3055, 0.3055, 0], ["Cl", "8j", 0.2969, 0.2969, 0.3286]], "relaxed_in": "r²SCAN+rVV10", "starting_structure": "a calculated one from the Alexandria database"}, "ground_state": {"method": "r²SCAN+rVV10", "program": "our DFT code", "energy_above_hull_meV_per_atom": 29, "magnetic_order": "ferromagnetic", "kind_of_order_is_decided_in_this_method": false}, "notes_on_the_results": {"notes": ["The remaining notes are on the crystal's structure and ground state.", "The magnetic order is undecided, since the lowest states are too close to rank with confidence."]}, "run_times": {"this_property": ["Our DFT code, r²SCAN+rVV10 single point with Bader charges (18 atoms, 192 k-points, spin-polarised): 26 s on 16 vCPUs (AMD EPYC)."]}}